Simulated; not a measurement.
{"material": "amorphous In₀.₈Hf₀.₂O₁.₆ on 4H-SiC", "family": "amorphous insulators on GaN and silicon carbide", "design": {"channel": "4H-SiC", "host": "In", "guest": "Hf", "share": 0.2, "nitrogen": 0}, "what": "one periodic stack of amorphous In₀.₈Hf₀.₂O₁.₆ and 4H-SiC(0001), with two interfaces", "formula": "Hf8In32C120H24O76Si120", "method": "Quenched from the melt with the learned potential PET-MAD, and partly relaxed in r²SCAN with the channel's inner planes held. The barriers use this stack's line-up, HSE06 edges for the channel, and dielectric-dependent PBE0 edges for the vibrating glass. The channel is two mirrored halves, whose backs are capped with hydrogen and face each other across a gap.", "check_against_measurements": {"summary": "Barriers for holes were compared with 18 photoemission values from three groups, mostly of simple oxides on GaN. A change of insulator within one group's values was 0.63 eV off, against 1.03 eV for predicting no change, but among the metal oxides alone it was hardly better than predicting no change. Barriers for electrons failed the same check (1.6 eV off, no better than no change), and oxynitrides, the interface's own dipole and the other properties are unchecked.", "properties": {"barrier for holes": {"bar": "missed, with an error in a change of 0.63 eV, where 0.5 was allowed and predicting no change gives 1.03", "least_change_taken_as_resolved": "0.65 eV"}}, "failed": {"barrier for electrons": "an error in a change of 1.63 eV, against a bar of 0.50 and 1.60 for predicting no change"}}, "known_limit": "Against 12 measured cases on GaN and SiC, ten of this method's conduction edges were within about 0.8 eV, as often high as low. MgO's was about 3 eV too low, and that of an oxide of Al and Ti 1.5 eV too high. So a change in the barrier for electrons between insulators was no better than predicting none.", "caveats": ["By our own rule, a cell is partly crystallised if its cations' strongest Bragg peak is over half a perfect crystal's. Glassy ones have 0.15 to 0.4 of it, and some lie between.", "The hybrid's gaps of these glasses can miss those of real films by about 2 eV either way. Silica's is 9.9 eV against a measured 8.9 (Afanas'ev and Stesmans, 2000), and MgO's barriers on GaN are 2.3 eV for holes and 0.1 for electrons, against a measured 1.2 and 2.8 (Supardan and colleagues, 2019)."], "quench_ps": 13.8, "partly_crystallised": false, "strongest_bragg_peak_of_the_cations": 0.328, "barriers_ev": {"electrons": -1.199, "holes": 1.25}, "r2scan_gap_at_one_k_point_ev": 0.025, "largest_force_left_ev_angstrom": 0.044, "structure_from_learned_potential": {"lattice_angstrom": [[9.228, 5.328, 0.0], [-9.228, 5.328, 0.0], [0.0, 0.0, 46.618]], "sites_fractional": [["Si", 0.0038, 0.5033, 0.5868], ["Si", 0.1664, 0.8349, 0.5881], ["Si", 0.0, 0.9991, 0.5902], ["Si", 0.1638, 0.3328, 0.589], ["Si", 0.3359, 0.6715, 0.5885], ["Si", 0.3385, 0.1703, 0.5886], ["Si", 0.4997, 0.5012, 0.588], ["Si", 0.668, 0.8344, 0.5891], ["Si", 0.5026, 0.0015, 0.5881], ["Si", 0.6699, 0.3383, 0.5879], ["Si", 0.8332, 0.6674, 0.5891], ["Si", 0.8346, 0.1733, 0.5885], ["C", 0.17, 0.671, 0.5742], ["C", 0.3349, 0.0019, 0.5746], ["C", 0.1679, 0.1668, 0.5759], ["C", 0.3319, 0.5007, 0.5751], ["C", 0.5024, 0.8357, 0.5743], ["C", 0.5022, 0.3359, 0.5742], ["C", 0.6666, 0.6673, 0.5747], ["C", 0.8356, 0.0037, 0.5756], ["C", 0.6673, 0.1697, 0.5746], ["C", 0.8353, 0.5026, 0.574], ["C", 1.0, 0.8348, 0.5749], ["C", 0.0013, 0.3347, 0.5736], ["Si", 0.1674, 0.6677, 0.534], ["Si", 0.3334, 0.0002, 0.5342], ["Si", 0.1666, 0.1664, 0.5348], ["Si", 0.3328, 0.5, 0.5344], ["Si", 0.5004, 0.8336, 0.5342], ["Si", 0.5004, 0.3338, 0.534], ["Si", 0.6665, 0.6667, 0.5344], ["Si", 0.834, 0.0008, 0.5348], ["Si", 0.6669, 0.1672, 0.5341], ["Si", 0.8333, 0.5004, 0.534], ["Si", 0.9998, 0.8337, 0.5344], ["Si", 0.0002, 0.3332, 0.5339], ["C", 0.1667, 0.5, 0.5205], ["C", 0.3333, 0.8333, 0.5205], ["C", 0.1667, 1.0, 0.5205], ["C", 0.3333, 0.3333, 0.5205], ["C", 0.5, 0.6667, 0.5205], ["C", 0.5, 0.1667, 0.5205], ["C", 0.6667, 0.5, 0.5205], ["C", 0.8333, 0.8333, 0.5205], ["C", 0.6667, 1.0, 0.5205], ["C", 0.8333, 0.3333, 0.5205], ["C", 0.0, 0.6667, 0.5205], ["C", 0.0, 0.1667, 0.5205], ["Si", 0.1667, 0.5, 0.4798], ["Si", 0.3333, 0.8333, 0.4798], ["Si", 0.1667, 1.0, 0.4798], ["Si", 0.3333, 0.3333, 0.4798], ["Si", 0.5, 0.6667, 0.4798], ["Si", 0.5, 0.1667, 0.4798], ["Si", 0.6667, 0.5, 0.4798], ["Si", 0.8333, 0.8333, 0.4798], ["Si", 0.6667, 1.0, 0.4798], ["Si", 0.8333, 0.3333, 0.4798], ["Si", 0.0, 0.6667, 0.4798], ["Si", 0.0, 0.1667, 0.4798], ["C", 0.1667, 0.6667, 0.4663], ["C", 0.3333, 0.0, 0.4663], ["C", 0.1667, 0.1667, 0.4663], ["C", 0.3333, 0.5, 0.4663], ["C", 0.5, 0.8333, 0.4663], ["C", 0.5, 0.3333, 0.4663], ["C", 0.6667, 0.6667, 0.4663], ["C", 0.8333, 0.0, 0.4663], ["C", 0.6667, 0.1667, 0.4663], ["C", 0.8333, 0.5, 0.4663], ["C", 0.0, 0.8333, 0.4663], ["C", 0.0, 0.3333, 0.4663], ["Si", 0.1667, 0.6667, 0.4258], ["Si", 0.3333, 0.0, 0.4258], ["Si", 0.1667, 0.1667, 0.4258], ["Si", 0.3333, 0.5, 0.4258], ["Si", 0.5, 0.8333, 0.4258], ["Si", 0.5, 0.3333, 0.4258], ["Si", 0.6667, 0.6667, 0.4258], ["Si", 0.8333, 0.0, 0.4258], ["Si", 0.6667, 0.1667, 0.4258], ["Si", 0.8333, 0.5, 0.4258], ["Si", 0.0, 0.8333, 0.4258], ["Si", 0.0, 0.3333, 0.4258], ["C", 1.0, 0.5, 0.4124], ["C", 0.1667, 0.8333, 0.4124], ["C", 0.0, 0.0, 0.4124], ["C", 0.1667, 0.3333, 0.4124], ["C", 0.3333, 0.6667, 0.4124], ["C", 0.3333, 0.1667, 0.4124], ["C", 0.5, 0.5, 0.4124], ["C", 0.6667, 0.8333, 0.4124], ["C", 0.5, 1.0, 0.4124], ["C", 0.6667, 0.3333, 0.4124], ["C", 0.8333, 0.6667, 0.4124], ["C", 0.8333, 0.1667, 0.4124], ["Si", 1.0, 0.5, 0.3718], ["Si", 0.1667, 0.8333, 0.3718], ["Si", 0.0, 0.0, 0.3718], ["Si", 0.1667, 0.3333, 0.3718], ["Si", 0.3333, 0.6667, 0.3718], ["Si", 0.3333, 0.1667, 0.3718], ["Si", 0.5, 0.5, 0.3718], ["Si", 0.6667, 0.8333, 0.3718], ["Si", 0.5, 1.0, 0.3718], ["Si", 0.6667, 0.3333, 0.3718], ["Si", 0.8333, 0.6667, 0.3718], ["Si", 0.8333, 0.1667, 0.3718], ["C", 0.1667, 0.6667, 0.3583], ["C", 0.3333, 0.0, 0.3583], ["C", 0.1667, 0.1667, 0.3583], ["C", 0.3333, 0.5, 0.3583], ["C", 0.5, 0.8333, 0.3583], ["C", 0.5, 0.3333, 0.3583], ["C", 0.6667, 0.6667, 0.3583], ["C", 0.8333, 0.0, 0.3583], ["C", 0.6667, 0.1667, 0.3583], ["C", 0.8333, 0.5, 0.3583], ["C", 0.0, 0.8333, 0.3583], ["C", 0.0, 0.3333, 0.3583], ["H", 0.1667, 0.6667, 0.3353], ["H", 0.3333, 0.0, 0.3353], ["H", 0.1667, 0.1667, 0.3353], ["H", 0.3333, 0.5, 0.3353], ["H", 0.5, 0.8333, 0.3353], ["H", 0.5, 0.3333, 0.3353], ["H", 0.6667, 0.6667, 0.3353], ["H", 0.8333, 0.0, 0.3353], ["H", 0.6667, 0.1667, 0.3353], ["H", 0.8333, 0.5, 0.3353], ["H", 0.0, 0.8333, 0.3353], ["H", 0.0, 0.3333, 0.3353], ["Si", 0.9999, 0.5018, 0.0002], ["Si", 0.1704, 0.8352, 0.0001], ["Si", 0.9986, 0.0026, 0.9993], ["Si", 0.1642, 0.3332, 0.9987], ["Si", 0.3332, 0.6659, 0.9999], ["Si", 0.3304, 0.1655, 0.0004], ["Si", 0.4977, 0.4974, 0.0002], ["Si", 0.6657, 0.8342, 0.9993], ["Si", 0.5033, 0.0054, 0.0005], ["Si", 0.6676, 0.3363, 0.0017], ["Si", 0.833, 0.6683, 0.9997], ["Si", 0.8347, 0.1693, 0.9994], ["C", 0.1675, 0.6679, 0.0138], ["C", 0.3343, 0.0011, 0.0141], ["C", 0.1642, 0.1675, 0.0134], ["C", 0.3317, 0.4989, 0.0133], ["C", 0.4993, 0.8346, 0.0133], ["C", 0.4979, 0.3324, 0.0143], ["C", 0.6657, 0.6666, 0.0133], ["C", 0.8324, 0.0007, 0.0133], ["C", 0.6688, 0.1694, 0.0141], ["C", 0.8349, 0.5039, 0.0141], ["C", 0.0011, 0.8354, 0.0127], ["C", 0.0005, 0.3355, 0.0136], ["Si", 0.1669, 0.6668, 0.0539], ["Si", 0.3335, 0.0, 0.054], ["Si", 0.1659, 0.167, 0.0537], ["Si", 0.3328, 0.4996, 0.0536], ["Si", 0.4999, 0.8335, 0.0536], ["Si", 0.4994, 0.3331, 0.0541], ["Si", 0.6665, 0.6667, 0.0537], ["Si", 0.8332, 0.0001, 0.0536], ["Si", 0.6672, 0.1668, 0.0541], ["Si", 0.8339, 0.5009, 0.0541], ["Si", 0.0002, 0.8338, 0.0535], ["Si", 0.0002, 0.3336, 0.0537], ["C", 0.1667, 0.5, 0.0674], ["C", 0.3333, 0.8333, 0.0674], ["C", 0.1667, 1.0, 0.0674], ["C", 0.3333, 0.3333, 0.0674], ["C", 0.5, 0.6667, 0.0674], ["C", 0.5, 0.1667, 0.0674], ["C", 0.6667, 0.5, 0.0674], ["C", 0.8333, 0.8333, 0.0674], ["C", 0.6667, 1.0, 0.0674], ["C", 0.8333, 0.3333, 0.0674], ["C", 0.0, 0.6667, 0.0674], ["C", 0.0, 0.1667, 0.0674], ["Si", 0.1667, 0.5, 0.108], ["Si", 0.3333, 0.8333, 0.108], ["Si", 0.1667, 1.0, 0.108], ["Si", 0.3333, 0.3333, 0.108], ["Si", 0.5, 0.6667, 0.108], ["Si", 0.5, 0.1667, 0.108], ["Si", 0.6667, 0.5, 0.108], ["Si", 0.8333, 0.8333, 0.108], ["Si", 0.6667, 1.0, 0.108], ["Si", 0.8333, 0.3333, 0.108], ["Si", 0.0, 0.6667, 0.108], ["Si", 0.0, 0.1667, 0.108], ["C", 0.1667, 0.6667, 0.1216], ["C", 0.3333, 0.0, 0.1216], ["C", 0.1667, 0.1667, 0.1216], ["C", 0.3333, 0.5, 0.1216], ["C", 0.5, 0.8333, 0.1216], ["C", 0.5, 0.3333, 0.1216], ["C", 0.6667, 0.6667, 0.1216], ["C", 0.8333, 0.0, 0.1216], ["C", 0.6667, 0.1667, 0.1216], ["C", 0.8333, 0.5, 0.1216], ["C", 0.0, 0.8333, 0.1216], ["C", 0.0, 0.3333, 0.1216], ["Si", 0.1667, 0.6667, 0.162], ["Si", 0.3333, 0.0, 0.162], ["Si", 0.1667, 0.1667, 0.162], ["Si", 0.3333, 0.5, 0.162], ["Si", 0.5, 0.8333, 0.162], ["Si", 0.5, 0.3333, 0.162], ["Si", 0.6667, 0.6667, 0.162], ["Si", 0.8333, 0.0, 0.162], ["Si", 0.6667, 0.1667, 0.162], ["Si", 0.8333, 0.5, 0.162], ["Si", 0.0, 0.8333, 0.162], ["Si", 0.0, 0.3333, 0.162], ["C", 1.0, 0.5, 0.1754], ["C", 0.1667, 0.8333, 0.1754], ["C", 0.0, 0.0, 0.1754], ["C", 0.1667, 0.3333, 0.1754], ["C", 0.3333, 0.6667, 0.1754], ["C", 0.3333, 0.1667, 0.1754], ["C", 0.5, 0.5, 0.1754], ["C", 0.6667, 0.8333, 0.1754], ["C", 0.5, 1.0, 0.1754], ["C", 0.6667, 0.3333, 0.1754], ["C", 0.8333, 0.6667, 0.1754], ["C", 0.8333, 0.1667, 0.1754], ["Si", 1.0, 0.5, 0.216], ["Si", 0.1667, 0.8333, 0.216], ["Si", 0.0, 0.0, 0.216], ["Si", 0.1667, 0.3333, 0.216], ["Si", 0.3333, 0.6667, 0.216], ["Si", 0.3333, 0.1667, 0.216], ["Si", 0.5, 0.5, 0.216], ["Si", 0.6667, 0.8333, 0.216], ["Si", 0.5, 1.0, 0.216], ["Si", 0.6667, 0.3333, 0.216], ["Si", 0.8333, 0.6667, 0.216], ["Si", 0.8333, 0.1667, 0.216], ["C", 0.1667, 0.6667, 0.2296], ["C", 0.3333, 0.0, 0.2296], ["C", 0.1667, 0.1667, 0.2296], ["C", 0.3333, 0.5, 0.2296], ["C", 0.5, 0.8333, 0.2296], ["C", 0.5, 0.3333, 0.2296], ["C", 0.6667, 0.6667, 0.2296], ["C", 0.8333, 0.0, 0.2296], ["C", 0.6667, 0.1667, 0.2296], ["C", 0.8333, 0.5, 0.2296], ["C", 0.0, 0.8333, 0.2296], ["C", 0.0, 0.3333, 0.2296], ["H", 0.1667, 0.6667, 0.2525], ["H", 0.3333, 0.0, 0.2525], ["H", 0.1667, 0.1667, 0.2525], ["H", 0.3333, 0.5, 0.2525], ["H", 0.5, 0.8333, 0.2525], ["H", 0.5, 0.3333, 0.2525], ["H", 0.6667, 0.6667, 0.2525], ["H", 0.8333, 0.0, 0.2525], ["H", 0.6667, 0.1667, 0.2525], ["H", 0.8333, 0.5, 0.2525], ["H", 0.0, 0.8333, 0.2525], ["H", 0.0, 0.3333, 0.2525], ["In", 0.1386, 0.559, 0.7587], ["O", 0.7683, 0.3088, 0.8564], ["O", 0.8726, 0.1226, 0.904], ["O", 0.6721, 0.8327, 0.6234], ["In", 0.9607, 0.1381, 0.6505], ["In", 0.5475, 0.4457, 0.8224], ["O", 0.3763, 0.4516, 0.8046], ["O", 0.512, 0.0177, 0.9655], ["In", 0.9019, 0.49, 0.8274], ["O", 0.1539, 0.3269, 0.6243], ["O", 0.5151, 0.0229, 0.7285], ["O", 0.9482, 0.0167, 0.7927], ["O", 0.8103, 0.0467, 0.7485], ["O", 0.9211, 0.7513, 0.7579], ["Hf", 0.9507, 0.2013, 0.7836], ["O", 0.9694, 0.4692, 0.9074], ["O", 0.3496, 0.6097, 0.7403], ["O", 0.4077, 0.2149, 0.899], ["O", 0.1681, 0.8449, 0.6234], ["In", 0.0609, 0.1658, 0.9287], ["O", 0.3286, 0.6606, 0.9649], ["O", 0.1821, 0.8401, 0.965], ["O", 0.1528, 0.3555, 0.904], ["O", 0.1709, 0.7236, 0.7302], ["In", 0.7831, 0.5377, 0.7706], ["O", 0.2001, 0.0554, 0.7345], ["O", 0.0406, 0.3323, 0.7503], ["Hf", 0.8682, 0.3928, 0.6517], ["O", 0.424, 0.3207, 0.7245], ["Hf", 0.6062, 0.3307, 0.8817], ["In", 0.642, 0.6612, 0.9393], ["O", 0.8088, 0.8957, 0.8522], ["O", 0.3391, 0.3669, 0.674], ["O", 0.0784, 0.5051, 0.853], ["O", 0.4349, 0.6723, 0.6819], ["O", 0.6611, 0.8301, 0.9648], ["In", 0.3684, 0.7862, 0.7113], ["O", 0.9339, 0.7008, 0.9084], ["O", 0.2897, 0.651, 0.7955], ["O", 0.4552, 0.0124, 0.798], ["O", 0.8369, 0.194, 0.6233], ["O", 0.6706, 0.347, 0.9673], ["In", 0.249, 0.0697, 0.8696], ["In", 0.0157, 0.0422, 0.8356], ["Hf", 0.2464, 0.1641, 0.699], ["O", 0.5402, 0.9226, 0.9107], ["O", 0.6752, 0.349, 0.6233], ["Hf", 0.61, 0.1662, 0.8239], ["O", 0.1576, 0.3334, 0.9637], ["O", 0.0542, 0.1374, 0.6909], ["O", 0.5992, 0.8342, 0.7844], ["O", 0.9456, 0.6754, 0.8488], ["O", 0.6404, 0.4795, 0.9179], ["O", 0.6805, 0.7586, 0.9014], ["In", 0.9561, 0.3116, 0.8796], ["O", 0.6215, 0.5382, 0.6777], ["In", 0.5755, 0.88, 0.6551], ["In", 0.6002, 0.0101, 0.7662], ["In", 0.3188, 0.5086, 0.6473], ["O", 0.7427, 0.4143, 0.7343], ["In", 0.0345, 0.8587, 0.9386], ["O", 0.0543, 0.2773, 0.8219], ["O", 0.9983, 0.0025, 0.9641], ["O", 0.8958, 0.782, 0.6965], ["O", 0.169, 0.9553, 0.6764], ["O", 0.759, 0.1727, 0.7948], ["O", 0.835, 0.6731, 0.964], ["O", 0.9666, 0.5206, 0.7857], ["O", 0.831, 0.6645, 0.6233], ["In", 0.486, 0.2931, 0.9406], ["In", 0.5594, 0.2306, 0.7158], ["O", 0.688, 0.3807, 0.8055], ["In", 0.7028, 0.0937, 0.9314], ["Hf", 0.478, 0.6266, 0.7755], ["In", 0.809, 0.7218, 0.8726], ["O", 0.0097, 0.5035, 0.621], ["O", 0.4231, 0.1725, 0.6766], ["In", 0.0706, 0.8474, 0.724], ["O", 0.8437, 0.1745, 0.9651], ["O", 0.6361, 0.5131, 0.862], ["In", 0.8312, 0.4865, 0.9354], ["O", 0.6657, 0.6227, 0.7939], ["O", 0.7644, 0.0212, 0.6769], ["In", 0.8949, 0.1636, 0.7108], ["O", 0.6762, 0.2617, 0.9156], ["O", 0.4954, 0.4884, 0.9652], ["O", 0.9993, 0.9938, 0.6256], ["O", 0.3605, 0.1751, 0.6238], ["In", 0.2418, 0.4968, 0.8299], ["O", 0.3211, 0.1596, 0.9659], ["O", 0.4127, 0.6916, 0.8502], ["In", 0.4729, 0.5302, 0.7085], ["In", 0.0943, 0.6819, 0.8801], ["In", 0.7981, 0.5591, 0.7001], ["In", 0.9766, 0.7936, 0.6536], ["In", 0.3715, 0.8379, 0.8274], ["O", 0.9553, 0.5878, 0.6706], ["In", 0.6066, 0.8582, 0.8728], ["O", 0.6898, 0.3348, 0.678], ["O", 0.2542, 0.8779, 0.8597], ["O", 0.6139, 0.6509, 0.742], ["In", 0.1522, 0.4996, 0.9348], ["O", 0.5776, 0.0046, 0.8487], ["O", 0.4988, 0.9978, 0.6232], ["Hf", 0.3332, 0.9956, 0.6489], ["O", 0.3445, 0.679, 0.6234], ["O", 0.4132, 0.9061, 0.6747], ["O", 0.4768, 0.2274, 0.845], ["O", 0.1148, 0.0228, 0.9088], ["Hf", 0.5312, 0.3634, 0.6528], ["O", 0.9596, 0.3171, 0.6776], ["O", 0.2237, 0.698, 0.914], ["In", 0.3732, 0.8468, 0.9394], ["O", 0.9983, 0.5076, 0.9654], ["O", 0.4873, 0.4857, 0.623], ["In", 0.7964, 0.8443, 0.7659]]}, "structure_after_r2scan": {"lattice_angstrom": [[9.228, 5.328, 0.0], [-9.228, 5.328, 0.0], [0.0, 0.0, 46.618]], "sites_fractional": [["Si", 0.0028, 0.5021, 0.5871], ["Si", 0.1656, 0.8334, 0.5879], ["Si", 0.9995, 0.9986, 0.5899], ["Si", 0.163, 0.3315, 0.5888], ["Si", 0.3357, 0.6692, 0.5886], ["Si", 0.3378, 0.1686, 0.5886], ["Si", 0.4986, 0.4993, 0.5882], ["Si", 0.6678, 0.8342, 0.5891], ["Si", 0.5018, 0.0, 0.5882], ["Si", 0.6688, 0.3372, 0.5879], ["Si", 0.8336, 0.6676, 0.5889], ["Si", 0.8335, 0.1717, 0.5884], ["C", 0.1684, 0.6685, 0.5742], ["C", 0.3333, 0.9996, 0.5745], ["C", 0.1669, 0.165, 0.5757], ["C", 0.3307, 0.4986, 0.5749], ["C", 0.5008, 0.8336, 0.5742], ["C", 0.5008, 0.3341, 0.5742], ["C", 0.6648, 0.6655, 0.5747], ["C", 0.834, 0.0019, 0.5754], ["C", 0.6656, 0.1678, 0.5746], ["C", 0.8338, 0.5008, 0.5739], ["C", 0.9988, 0.8333, 0.5746], ["C", 0.9995, 0.3328, 0.5735], ["Si", 0.1676, 0.6675, 0.5341], ["Si", 0.3337, 0.0003, 0.5342], ["Si", 0.1669, 0.1666, 0.5347], ["Si", 0.333, 0.5, 0.5344], ["Si", 0.5007, 0.8337, 0.5342], ["Si", 0.5006, 0.3339, 0.534], ["Si", 0.6667, 0.6668, 0.5344], ["Si", 0.8341, 0.0009, 0.5347], ["Si", 0.6669, 0.1672, 0.5342], ["Si", 0.8337, 0.5007, 0.534], ["Si", 0.0001, 0.8339, 0.5343], ["Si", 0.0004, 0.3335, 0.5338], ["C", 0.1667, 0.5, 0.5205], ["C", 0.3333, 0.8333, 0.5205], ["C", 0.1667, 1.0, 0.5205], ["C", 0.3333, 0.3333, 0.5205], ["C", 0.5, 0.6667, 0.5205], ["C", 0.5, 0.1667, 0.5205], ["C", 0.6667, 0.5, 0.5205], ["C", 0.8333, 0.8333, 0.5205], ["C", 0.6667, 1.0, 0.5205], ["C", 0.8333, 0.3333, 0.5205], ["C", 0.0, 0.6667, 0.5205], ["C", 0.0, 0.1667, 0.5205], ["Si", 0.1667, 0.5, 0.4798], ["Si", 0.3333, 0.8333, 0.4798], ["Si", 0.1667, 1.0, 0.4798], ["Si", 0.3333, 0.3333, 0.4798], ["Si", 0.5, 0.6667, 0.4798], ["Si", 0.5, 0.1667, 0.4798], ["Si", 0.6667, 0.5, 0.4798], ["Si", 0.8333, 0.8333, 0.4798], ["Si", 0.6667, 1.0, 0.4798], ["Si", 0.8333, 0.3333, 0.4798], ["Si", 0.0, 0.6667, 0.4798], ["Si", 0.0, 0.1667, 0.4798], ["C", 0.1667, 0.6667, 0.4663], ["C", 0.3333, 0.0, 0.4663], ["C", 0.1667, 0.1667, 0.4663], ["C", 0.3333, 0.5, 0.4663], ["C", 0.5, 0.8333, 0.4663], ["C", 0.5, 0.3333, 0.4663], ["C", 0.6667, 0.6667, 0.4663], ["C", 0.8333, 0.0, 0.4663], ["C", 0.6667, 0.1667, 0.4663], ["C", 0.8333, 0.5, 0.4663], ["C", 0.0, 0.8333, 0.4663], ["C", 0.0, 0.3333, 0.4663], ["Si", 0.1667, 0.6667, 0.4258], ["Si", 0.3333, 0.0, 0.4258], ["Si", 0.1667, 0.1667, 0.4258], ["Si", 0.3333, 0.5, 0.4258], ["Si", 0.5, 0.8333, 0.4258], ["Si", 0.5, 0.3333, 0.4258], ["Si", 0.6667, 0.6667, 0.4258], ["Si", 0.8333, 0.0, 0.4258], ["Si", 0.6667, 0.1667, 0.4258], ["Si", 0.8333, 0.5, 0.4258], ["Si", 0.0, 0.8333, 0.4258], ["Si", 0.0, 0.3333, 0.4258], ["C", 1.0, 0.5, 0.4124], ["C", 0.1667, 0.8333, 0.4124], ["C", 0.0, 0.0, 0.4124], ["C", 0.1667, 0.3333, 0.4124], ["C", 0.3333, 0.6667, 0.4124], ["C", 0.3333, 0.1667, 0.4124], ["C", 0.5, 0.5, 0.4124], ["C", 0.6667, 0.8333, 0.4124], ["C", 0.5, 1.0, 0.4124], ["C", 0.6667, 0.3333, 0.4124], ["C", 0.8333, 0.6667, 0.4124], ["C", 0.8333, 0.1667, 0.4124], ["Si", 1.0, 0.5, 0.3718], ["Si", 0.1667, 0.8333, 0.3718], ["Si", 0.0, 0.0, 0.3718], ["Si", 0.1667, 0.3333, 0.3718], ["Si", 0.3333, 0.6667, 0.3718], ["Si", 0.3333, 0.1667, 0.3718], ["Si", 0.5, 0.5, 0.3718], ["Si", 0.6667, 0.8333, 0.3718], ["Si", 0.5, 1.0, 0.3718], ["Si", 0.6667, 0.3333, 0.3718], ["Si", 0.8333, 0.6667, 0.3718], ["Si", 0.8333, 0.1667, 0.3718], ["C", 0.1667, 0.6667, 0.3583], ["C", 0.3333, 0.0, 0.3583], ["C", 0.1667, 0.1667, 0.3583], ["C", 0.3333, 0.5, 0.3583], ["C", 0.5, 0.8333, 0.3583], ["C", 0.5, 0.3333, 0.3583], ["C", 0.6667, 0.6667, 0.3583], ["C", 0.8333, 0.0, 0.3583], ["C", 0.6667, 0.1667, 0.3583], ["C", 0.8333, 0.5, 0.3583], ["C", 0.0, 0.8333, 0.3583], ["C", 0.0, 0.3333, 0.3583], ["H", 0.1667, 0.6667, 0.3353], ["H", 0.3333, 0.0, 0.3353], ["H", 0.1667, 0.1667, 0.3353], ["H", 0.3333, 0.5, 0.3353], ["H", 0.5, 0.8333, 0.3353], ["H", 0.5, 0.3333, 0.3353], ["H", 0.6667, 0.6667, 0.3353], ["H", 0.8333, 0.0, 0.3353], ["H", 0.6667, 0.1667, 0.3353], ["H", 0.8333, 0.5, 0.3353], ["H", 0.0, 0.8333, 0.3353], ["H", 0.0, 0.3333, 0.3353], ["Si", 0.0005, 0.5001, 0.0], ["Si", 0.171, 0.833, 0.9997], ["Si", 0.9984, 0.0001, 0.9992], ["Si", 0.1648, 0.3317, 0.9988], ["Si", 0.3334, 0.6638, 0.9998], ["Si", 0.3286, 0.1629, 0.0003], ["Si", 0.4972, 0.4959, 0.0], ["Si", 0.6661, 0.8335, 0.9987], ["Si", 0.5032, 0.0033, 0.0001], ["Si", 0.6669, 0.3331, 0.0013], ["Si", 0.8331, 0.666, 0.9995], ["Si", 0.8358, 0.1682, 0.9994], ["C", 0.1674, 0.6657, 0.0136], ["C", 0.334, 0.999, 0.0137], ["C", 0.1632, 0.1651, 0.0134], ["C", 0.3318, 0.4971, 0.0133], ["C", 0.4993, 0.8328, 0.013], ["C", 0.4972, 0.33, 0.0139], ["C", 0.6654, 0.6649, 0.0128], ["C", 0.8321, 0.9986, 0.0131], ["C", 0.6684, 0.167, 0.0139], ["C", 0.8338, 0.5008, 0.0136], ["C", 0.001, 0.8328, 0.0124], ["C", 0.0005, 0.3337, 0.0136], ["Si", 0.1672, 0.6668, 0.0538], ["Si", 0.3338, 0.9999, 0.0539], ["Si", 0.1659, 0.1668, 0.0537], ["Si", 0.3329, 0.4995, 0.0537], ["Si", 0.5002, 0.8335, 0.0535], ["Si", 0.4994, 0.3329, 0.054], ["Si", 0.6667, 0.6667, 0.0535], ["Si", 0.8333, 0.0001, 0.0535], ["Si", 0.6674, 0.1667, 0.054], ["Si", 0.8339, 0.5006, 0.0539], ["Si", 0.0005, 0.8335, 0.0534], ["Si", 0.0005, 0.3336, 0.0537], ["C", 0.1667, 0.5, 0.0674], ["C", 0.3333, 0.8333, 0.0674], ["C", 0.1667, 1.0, 0.0674], ["C", 0.3333, 0.3333, 0.0674], ["C", 0.5, 0.6667, 0.0674], ["C", 0.5, 0.1667, 0.0674], ["C", 0.6667, 0.5, 0.0674], ["C", 0.8333, 0.8333, 0.0674], ["C", 0.6667, 1.0, 0.0674], ["C", 0.8333, 0.3333, 0.0674], ["C", 0.0, 0.6667, 0.0674], ["C", 0.0, 0.1667, 0.0674], ["Si", 0.1667, 0.5, 0.108], ["Si", 0.3333, 0.8333, 0.108], ["Si", 0.1667, 1.0, 0.108], ["Si", 0.3333, 0.3333, 0.108], ["Si", 0.5, 0.6667, 0.108], ["Si", 0.5, 0.1667, 0.108], ["Si", 0.6667, 0.5, 0.108], ["Si", 0.8333, 0.8333, 0.108], ["Si", 0.6667, 1.0, 0.108], ["Si", 0.8333, 0.3333, 0.108], ["Si", 0.0, 0.6667, 0.108], ["Si", 0.0, 0.1667, 0.108], ["C", 0.1667, 0.6667, 0.1216], ["C", 0.3333, 0.0, 0.1216], ["C", 0.1667, 0.1667, 0.1216], ["C", 0.3333, 0.5, 0.1216], ["C", 0.5, 0.8333, 0.1216], ["C", 0.5, 0.3333, 0.1216], ["C", 0.6667, 0.6667, 0.1216], ["C", 0.8333, 0.0, 0.1216], ["C", 0.6667, 0.1667, 0.1216], ["C", 0.8333, 0.5, 0.1216], ["C", 0.0, 0.8333, 0.1216], ["C", 0.0, 0.3333, 0.1216], ["Si", 0.1667, 0.6667, 0.162], ["Si", 0.3333, 0.0, 0.162], ["Si", 0.1667, 0.1667, 0.162], ["Si", 0.3333, 0.5, 0.162], ["Si", 0.5, 0.8333, 0.162], ["Si", 0.5, 0.3333, 0.162], ["Si", 0.6667, 0.6667, 0.162], ["Si", 0.8333, 0.0, 0.162], ["Si", 0.6667, 0.1667, 0.162], ["Si", 0.8333, 0.5, 0.162], ["Si", 0.0, 0.8333, 0.162], ["Si", 0.0, 0.3333, 0.162], ["C", 1.0, 0.5, 0.1754], ["C", 0.1667, 0.8333, 0.1754], ["C", 0.0, 0.0, 0.1754], ["C", 0.1667, 0.3333, 0.1754], ["C", 0.3333, 0.6667, 0.1754], ["C", 0.3333, 0.1667, 0.1754], ["C", 0.5, 0.5, 0.1754], ["C", 0.6667, 0.8333, 0.1754], ["C", 0.5, 1.0, 0.1754], ["C", 0.6667, 0.3333, 0.1754], ["C", 0.8333, 0.6667, 0.1754], ["C", 0.8333, 0.1667, 0.1754], ["Si", 1.0, 0.5, 0.216], ["Si", 0.1667, 0.8333, 0.216], ["Si", 0.0, 0.0, 0.216], ["Si", 0.1667, 0.3333, 0.216], ["Si", 0.3333, 0.6667, 0.216], ["Si", 0.3333, 0.1667, 0.216], ["Si", 0.5, 0.5, 0.216], ["Si", 0.6667, 0.8333, 0.216], ["Si", 0.5, 1.0, 0.216], ["Si", 0.6667, 0.3333, 0.216], ["Si", 0.8333, 0.6667, 0.216], ["Si", 0.8333, 0.1667, 0.216], ["C", 0.1667, 0.6667, 0.2296], ["C", 0.3333, 0.0, 0.2296], ["C", 0.1667, 0.1667, 0.2296], ["C", 0.3333, 0.5, 0.2296], ["C", 0.5, 0.8333, 0.2296], ["C", 0.5, 0.3333, 0.2296], ["C", 0.6667, 0.6667, 0.2296], ["C", 0.8333, 0.0, 0.2296], ["C", 0.6667, 0.1667, 0.2296], ["C", 0.8333, 0.5, 0.2296], ["C", 0.0, 0.8333, 0.2296], ["C", 0.0, 0.3333, 0.2296], ["H", 0.1667, 0.6667, 0.2525], ["H", 0.3333, 0.0, 0.2525], ["H", 0.1667, 0.1667, 0.2525], ["H", 0.3333, 0.5, 0.2525], ["H", 0.5, 0.8333, 0.2525], ["H", 0.5, 0.3333, 0.2525], ["H", 0.6667, 0.6667, 0.2525], ["H", 0.8333, 0.0, 0.2525], ["H", 0.6667, 0.1667, 0.2525], ["H", 0.8333, 0.5, 0.2525], ["H", 0.0, 0.8333, 0.2525], ["H", 0.0, 0.3333, 0.2525], ["In", 0.1289, 0.5395, 0.7586], ["O", 0.7644, 0.2875, 0.8559], ["O", 0.8712, 0.1039, 0.905], ["O", 0.6701, 0.8328, 0.6233], ["In", 0.9523, 0.1278, 0.6508], ["In", 0.5396, 0.4254, 0.8229], ["O", 0.3685, 0.4307, 0.8049], ["O", 0.5114, 0.0132, 0.965], ["In", 0.8969, 0.4703, 0.8282], ["O", 0.1498, 0.3228, 0.6238], ["O", 0.5081, 0.0068, 0.7283], ["O", 0.9403, 0.9943, 0.7921], ["O", 0.8012, 0.0262, 0.7482], ["O", 0.9058, 0.7266, 0.7567], ["Hf", 0.9433, 0.1805, 0.7832], ["O", 0.9752, 0.4675, 0.9075], ["O", 0.336, 0.587, 0.74], ["O", 0.4118, 0.1975, 0.9007], ["O", 0.1648, 0.8402, 0.623], ["In", 0.0626, 0.1587, 0.9298], ["O", 0.3303, 0.6566, 0.9647], ["O", 0.1828, 0.8341, 0.9643], ["O", 0.15, 0.3446, 0.9042], ["O", 0.1595, 0.7041, 0.7295], ["In", 0.776, 0.5153, 0.7715], ["O", 0.2012, 0.0416, 0.7343], ["O", 0.0249, 0.3101, 0.7488], ["Hf", 0.8624, 0.3842, 0.6521], ["O", 0.4177, 0.3089, 0.7239], ["Hf", 0.6084, 0.3152, 0.883], ["In", 0.6458, 0.6574, 0.9398], ["O", 0.8047, 0.8779, 0.8517], ["O", 0.3328, 0.3543, 0.6733], ["O", 0.0711, 0.4821, 0.8531], ["O", 0.4272, 0.6603, 0.6817], ["O", 0.6632, 0.8309, 0.9639], ["In", 0.3603, 0.7721, 0.7117], ["O", 0.9365, 0.6949, 0.9079], ["O", 0.2801, 0.6279, 0.7953], ["O", 0.4492, 0.9958, 0.7977], ["O", 0.8337, 0.1895, 0.6231], ["O", 0.6664, 0.338, 0.9666], ["In", 0.2506, 0.0554, 0.8711], ["In", 0.0089, 0.0267, 0.8356], ["Hf", 0.2396, 0.1515, 0.6989], ["O", 0.5384, 0.9152, 0.9102], ["O", 0.6722, 0.3464, 0.6231], ["Hf", 0.604, 0.1473, 0.8243], ["O", 0.1603, 0.3304, 0.9637], ["O", 0.0478, 0.1262, 0.6909], ["O", 0.5853, 0.8154, 0.785], ["O", 0.9455, 0.6598, 0.8483], ["O", 0.6417, 0.4677, 0.9175], ["O", 0.6689, 0.734, 0.9002], ["In", 0.945, 0.2959, 0.8823], ["O", 0.6158, 0.5302, 0.6781], ["In", 0.5681, 0.8677, 0.656], ["In", 0.5944, 0.9943, 0.7663], ["In", 0.3111, 0.4995, 0.6475], ["O", 0.734, 0.3992, 0.7341], ["In", 0.0316, 0.8503, 0.9389], ["O", 0.0537, 0.2557, 0.8204], ["O", 0.9962, 0.9959, 0.9638], ["O", 0.8937, 0.7754, 0.6969], ["O", 0.163, 0.9499, 0.6752], ["O", 0.7547, 0.1567, 0.7948], ["O", 0.8343, 0.6677, 0.9635], ["O", 0.9592, 0.5006, 0.7858], ["O", 0.8299, 0.6638, 0.623], ["In", 0.4803, 0.2932, 0.9418], ["In", 0.5518, 0.2163, 0.7159], ["O", 0.6793, 0.3602, 0.8055], ["In", 0.7015, 0.0772, 0.9328], ["Hf", 0.4657, 0.6087, 0.7761], ["In", 0.808, 0.7055, 0.8727], ["O", 0.0042, 0.4981, 0.6212], ["O", 0.4189, 0.1616, 0.6766], ["In", 0.0642, 0.834, 0.7255], ["O", 0.847, 0.1743, 0.965], ["O", 0.6427, 0.4951, 0.8612], ["In", 0.8315, 0.4749, 0.9359], ["O", 0.652, 0.599, 0.7926], ["O", 0.7569, 0.0144, 0.677], ["In", 0.8905, 0.1545, 0.7114], ["O", 0.697, 0.2545, 0.9139], ["O", 0.4939, 0.4855, 0.9647], ["O", 0.9961, 0.991, 0.6251], ["O", 0.359, 0.1697, 0.6236], ["In", 0.2365, 0.4765, 0.831], ["O", 0.3142, 0.1544, 0.9658], ["O", 0.4095, 0.6733, 0.8495], ["In", 0.4637, 0.5177, 0.7088], ["In", 0.0936, 0.6673, 0.8803], ["In", 0.7914, 0.5522, 0.7013], ["In", 0.9727, 0.7858, 0.6542], ["In", 0.3673, 0.819, 0.827], ["O", 0.9458, 0.5792, 0.6706], ["In", 0.6004, 0.8413, 0.8735], ["O", 0.6829, 0.3253, 0.6778], ["O", 0.249, 0.8633, 0.8586], ["O", 0.6026, 0.6483, 0.7413], ["In", 0.1567, 0.4943, 0.9352], ["O", 0.574, 0.9825, 0.8476], ["O", 0.4958, 0.9932, 0.6231], ["Hf", 0.33, 0.9876, 0.6489], ["O", 0.3446, 0.6735, 0.6233], ["O", 0.4013, 0.8898, 0.6746], ["O", 0.4713, 0.2079, 0.846], ["O", 0.1148, 0.0145, 0.9087], ["Hf", 0.5258, 0.3554, 0.6531], ["O", 0.956, 0.3083, 0.6774], ["O", 0.2375, 0.6882, 0.9119], ["In", 0.3712, 0.8398, 0.9394], ["O", 0.0004, 0.5048, 0.9651], ["O", 0.4834, 0.4805, 0.6231], ["In", 0.7828, 0.8214, 0.7666]]}, "definitions": "The barrier for holes is the channel's valence edge less the insulator's, and that for electrons is the insulator's conduction edge less the channel's. By our own rule, the glass's valence edge passes over one filled level for every 20 anions, which in oxides usually puts it 0.2 to 0.7 eV under the highest, and with nitrogen can put it further. Its conduction edge passes over up to as many empty levels that are spread over fewer than ten atoms.", "run_times": ["r²SCAN and HSE06 on the channel's crystal (8 atoms): 8 s on 16 vCPUs (Intel Xeon).", "melt, quench and vibrations of the glass with PET-MAD, 6 runs (117 atoms): 931 to 2,139 s each on 4 vCPUs (AMD EPYC, Intel Xeon).", "r²SCAN relaxation of the glass in the DFT code, 6 runs (117 atoms): 132 to 347 s each on 16 vCPUs (AMD EPYC, Intel Xeon).", "levels of the glass in the DFT code, once with HSE06 and twice with dielectric-dependent PBE0, 6 runs (117 atoms): 385 to 1,039 s each on 16 vCPUs (AMD EPYC, Intel Xeon).", "melt and quench of the insulator on the channel with PET-MAD, 10 runs (284 atoms): 746 to 1,629 s each on 16 vCPUs (AMD EPYC, Intel Xeon).", "r²SCAN relaxation of the stack in the DFT code, 10 runs (380 atoms): 308 to 1,079 s each on 16 vCPUs (AMD EPYC, Intel Xeon)."]}